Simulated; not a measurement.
{"formula": "TiO2", "space_group": "P4_2/mnm", "property": "point defect", "of": {"defect": "interstitial P"}, "method": {"name": "r²SCAN supercell at one k-point, searched from several starting structures in PBEsol, corrected for its size, and set against HSE06's band edges, with the energies of the states that are stable or nearly so from a larger supercell of 192 atoms", "program": "VASP 6.6.1, with our DFT code for the band edges and the permittivity, and pydefect 0.10.1 for the correction", "known_error": "This sort of defect wasn't checked systematically, but donors' levels deeper than 0.1 eV were 0.4 eV from measured ones on average, and anion vacancies' 0.6 eV; formation energies were 0.5 eV off for Schottky and Frenkel pairs, nearly all in halides, and a like calculation of neutral oxygen vacancies was 0.8 eV off; those tests had no larger supercell."}, "notes": ["Charges from +5 to −3 were calculated, in a supercell of 78 atoms whose images lie 9.7 Å apart. There, at one mean-value k-point, away from Γ, VASP relaxed 30 defect structures with PBEsol, and then, with r²SCAN, the best at each charge that the defect held. A relaxation stops, often at its first step in the second functional, once it is predicted to gain under 4 meV more in the first or 8 meV in the second, and that gain is counted. One that runs out of steps may have up to 50 meV left. The size correction (after Kumagai and Oba) uses a static permittivity of over 200.", "Only its likeliest places were calculated, so a lower one may have been missed. Only the nearest neighbours are listed, so longer bonds may be left out. In such a compound of Ti, HSE06's gap may be too wide as well as too narrow, and the levels' depths err with it. The edges' error also passes into the formation energies of charged states, and of those with a shallow or localised carrier.", "The remaining notes are on the crystal's structure and ground state.", "A real form can lie above another if it is made at high pressure or temperature. DFT can also misrank two forms, as r²SCAN puts rutile above anatase, and hcp Co above bcc.", "The gap in r²SCAN is typically 20 to 30% too narrow, by our tests."], "caution": "Some of these results are doubtful; see the notes after them.", "structure": {"cell": {"a": 4.597, "c": 2.954}, "sites": [["Ti", "2a", 0, 0, 0], ["O", "4f", 0.3046, 0.3046, 0]], "relaxed_in": "r²SCAN", "starting_structure": "a measured one from the Crystallography Open Database"}, "values": {"host_band_gap_eV": 3.38, "stable_charges": [5, 4, 3], "further_charges_may_be_stable": true, "transition_levels": [{"charges": "+5/+4", "above_valence_band_eV": 3.16, "below_conduction_band_eV": 0.22, "kind": "electron localised at the defect"}, {"charges": "+4/+3", "above_valence_band_eV": null, "below_conduction_band_eV": null}], "formation_energy_with_fermi_level_at_valence_band_top_eV": {"+5": -12.98, "+4": -9.82, "+3": null}, "formation_energy_with_fermi_level_in_mid_gap_eV": -4.53, "growth_for_these_energies": {"favours_the_defect": "most", "chemical_potentials_from_elements_at_0_K_eV": {"P": 0.0}, "in_equilibrium_with": ["elemental P"]}, "unpaired_electrons": {"+5": 0, "+4": 1}, "capture_of_a_carrier": {"charge_before": 4, "captures": "hole", "zero_phonon_line_eV": 3.16, "relaxation_energy_eV": 0.73, "mean_phonon_energy_meV": 86, "huang_rhys_factor": 8.4, "classical_barrier_to_nonradiative_capture_eV": 2.05, "emission_peak_if_radiative_eV": 2.44, "emission_width_at_300_K_eV": 0.61}}, "ground_state": {"method": "r²SCAN", "program": "our DFT code", "energy_above_hull_meV_per_atom": 14, "magnetic_order": "none"}, "notes_on_the_results": {"notes": ["Aligned by the mean electrostatic potential, HSE06's valence-band top lies 0.62 eV below r²SCAN's, and its conduction-band bottom 0.57 eV above r²SCAN's, whose gap is 2.19 eV with the supercell's settings. Unless it is said below, a deep level stays put while those edges move, so its depth changes by that edge's shift.", "With r²SCAN, VASP also relaxed the states that are stable or nearly so in a larger supercell, of 192 atoms whose images lie 13.0 Å apart, and corrected them likewise. That changed their energies by +0.18 eV at +5 and +0.09 eV at +4 with the electron trapped. The results include those changes, while the structures, the relaxation that follows a capture and any other state's energy are the first cell's. Counting from the valence-band top, the first cell alone gave (+5/+4) at 3.25 eV; (+4/+3) not settled; (+3/+2) not settled; (+2/+1) not settled; (+1/0) not settled. A still larger cell might move the formation energy by up to as much again, either way.", "At the level (+5/+4) the electron is localised on a single Ti (one with 6 O neighbours). Its energy is taken from the orbital that it fills, in the distorted cell with that orbital empty, since r²SCAN would spread it out, and moves with the conduction-band bottom from r²SCAN to HSE06. The level (+4/+3) isn't given: a further electron may well be held like the one before it, but this method can't show how deeply. It isn't known whether the defect can turn negative.", "At a charge of +5, it has 4 O at 1.52 to 1.58 Å, and one Ti atom has moved 1.8 Å away from it. At a charge of +4 the defect has the localised electron. 71% of its orbital is on one Ti, with 12% on another Ti nearby. The first Ti's 6 bonds to O, of 1.88 to 2.13 Å, lengthen by between 0.00 and 0.10 Å.", "At a charge of +4 the defect can capture a hole from the valence-band top, which frees 3.16 eV. The atoms then move, by 1.1 amu^½ Å in mass-weighted distance, and give 0.73 eV to phonons, so the emission peaks at 2.44 eV. Of that relaxation, 0.30 eV is the correction for the cell's size, mostly for the ions' polarisation beyond it. The motion and its forces are only those within the cell. By the forces that set off that motion, the phonons' mean energy is 86 meV, and so the Huang–Rhys factor is 8.4. That makes the band 0.59 eV wide at half its height in the cold, and 0.61 eV at 300 K. The two states' parabolas cross 2.0 eV up, which is the classical barrier to capture without light. Any error in HSE06's gap passes into these energies. Stiff modes rule the phonons' mean energy, so the Huang–Rhys factor is a lower bound. In our tests in GaN, this method's emission peaks were 0.15 to 0.9 eV too low.", "At a charge of +5 the correction for the cell's size is 1.0 eV. It takes the charge as a point, and hasn't been tested here at so high a charge, so what rests on that state is less sure than usual.", "Whether a charge more negative than +3 is stable isn't known, since that turns on an energy that this method can't give.", "These numbers aren't settled, and are only for information. With the Fermi level at the valence-band top, the formation energy came out at −6.45 eV or less at a charge of +3, −3.08 eV or less at +2, 0.30 eV or less at +1 and 3.68 eV or less at 0. A bound isn't a run's energy, but that of the next charge with a weakly bound carrier added.", "With the Fermi level less than 2.60 eV above the valence-band top its energy is below zero, so it would form until it had pushed the Fermi level back.", "This defect has no settled list of stable charges in HSE06, so the functionals aren't compared on those, or on whether it has donor or acceptor levels. The one level that can be compared is (+5/+4): r²SCAN and HSE06 put it 93% and 91% of the way up their gaps, and differ by 2% of the gap. Levels that aren't settled in r²SCAN or HSE06 are left out of this comparison, and the functionals may differ more on those. These results aren't independent: the hybrid starts from r²SCAN's structures and spins and tries no other charge, and r²SCAN takes HSE06's band edges. The defect wasn't calculated in DD-RSH-CAM.", "The remaining notes are on the crystal's structure and ground state.", "The crystal lies 14 meV per atom above another structure of this formula, a measured one (COD 7206075) in space group I4_1/amd."]}, "run_times": {"this_property": ["Our DFT code, r²SCAN single point (6 atoms, 144 k-points): 5 s on 4 vCPUs (AMD EPYC).", "Our DFT code, HSE06 single point with band energies (6 atoms, 200 k-points, bands at 3 k-points): 17 s on 16 vCPUs (AMD EPYC).", "Our DFT code, r²SCAN single point with band energies (6 atoms, 490 k-points, bands at 4 k-points): 9 s on 4 vCPUs (Intel Xeon).", "Our DFT code, r²SCAN DFPT Γ-point phonons, permittivity and Born charges with their ground state (6 atoms, 216 k-points, further k-points of its own for the field's response): 23 s on 4 vCPUs (AMD EPYC).", "Our DFT code, r²SCAN DFPT Γ-point phonons with their ground state (6 atoms, 882 k-points): 14 s on 16 vCPUs (AMD EPYC).", "pydefect, finite-size charge corrections, 42 runs: 2 to 5 s each on 4 vCPUs (AMD EPYC), summing to 1.7 min.", "Its runs, timed or not, include those on the perfect crystal, and any on an element, but not those behind its hull of competing phases."]}}